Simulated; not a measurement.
{"formula": "FePd4ZnGa2", "space_group": "P4/mmm", "property": "relaxed structure and formation energy", "method": {"name": "r²SCAN", "program": "dft", "known_error": "On magnetic metals in our tests, it missed measured formation enthalpies by 0.08 eV per atom and volumes by 2% on average. Its competing phases and elements may have used any of our builds. Put on one zero, their energies agreed within 0.13 meV per atom in nine of ten, but about one magnetic run in fifty ended in another state."}, "notes": ["A learned potential took the relaxation's first steps, and DFT finished it. No distortion of lower symmetry was looked for, except any that an order of spins or orbitals brings, so the crystal may be unstable against one.", "The hull is built from a list of measured and predicted phases of these elements, in the same method. Most of those were relaxed by a learned potential and then loosely by DFT, which in a few left the potential's cell as it was.", "In our tests the cohesive energies of 22 transition metals missed by 0.4 eV per atom on average, and a compound carries its elements' errors in proportion.", "The states at the Fermi level are averaged over about 0.1 eV.", "A label such as Ga1 counts that element's sites, in the structure's order.", "Our list of phases has no other structure of this formula, so none was compared.", "r²SCAN puts the magnetic metals Cr, Fe and Co too low in energy beside many of their compounds, so one that has been made can seem unstable, most of all where that element is among its competing phases. In our tests, the formation energies of CoSb, Co₂P, Zr₂Co, HfCo₂, FeGe, FeSi and Cr₃Si lay about 0.1 to 0.2 eV per atom above measured ones, but those of Pt's alloys with Cr or Fe (CrPt₃, FePt, FePt₃ and Fe₃Pt) lay about as far below.", "r²SCAN can give a metal moments that are too large, or that the real one lacks, and can choose the wrong order."], "values": {"formation_energy_eV_per_atom": -0.484, "energy_above_hull_meV_per_atom": 71, "cohesive_energy_eV_per_atom": 4.01, "band_gap_eV": 0.0, "states_at_fermi_level_per_eV_per_atom": 0.41, "unenhanced_sommerfeld_coefficient_mJ_per_K2_per_mol_of_atoms": 0.97, "density_g_per_cm3": 10.06, "volume_Å3_per_atom": 14.16, "magnetic_order": "antiferromagnetic", "kind_of_order_is_decided_in_this_method": true, "net_moment_μB_per_formula_unit": 0.0, "dimensions_of_bonding": 3, "is_polar": false, "nearest_neighbours_Å": {"Fe–Pd": 2.64, "Pd–Ga": 2.64, "Pd–Zn": 2.65}, "neighbours": {"Fe": "8 Pd at 2.64 Å and 2 Ga at 2.85 Å", "Pd": "2 Fe at 2.64 Å, 4 Ga (2 at 2.64 and 2 at 2.65 Å), 2 Zn at 2.65 Å and 2 Pd at 2.82 and 2.87 Å", "Zn": "8 Pd at 2.65 Å and 2 Ga at 2.85 Å", "Ga1": "8 Pd at 2.65 Å and 2 Fe at 2.85 Å", "Ga2": "8 Pd at 2.64 Å and 2 Zn at 2.85 Å"}, "lowest_mixture_of_other_formulas": [{"formula": "Pd2Ga", "space_group": "Pnma", "share_of_atoms": 0.375, "formation_energy_eV_per_atom": -0.645, "structure_is_from": "the Materials Project"}, {"formula": "PdGa", "space_group": "P2_13", "share_of_atoms": 0.25, "formation_energy_eV_per_atom": -0.656, "structure_is_from": "the Materials Project"}, {"formula": "PdZn", "space_group": "P4/mmm", "share_of_atoms": 0.25, "formation_energy_eV_per_atom": -0.596, "structure_is_from": "the Materials Project"}, {"formula": "Fe", "share_of_atoms": 0.125}], "energy_above_that_mixture_meV_per_atom": 71}, "structure": {"cell": {"a": 4.461, "c": 5.693}, "sites": [["Fe", "1a", 0, 0, 0], ["Pd", "4i", 0, 0.5, 0.2481], ["Zn", "1d", 0.5, 0.5, 0.5], ["Ga", "1b", 0, 0, 0.5], ["Ga", "1c", 0.5, 0.5, 0]], "relaxed_in": "r²SCAN", "before_relaxation": {"source": "a calculated one from the Open Quantum Materials Database", "space_group": "P4/mmm", "cell": {"a": 4.336, "c": 6.118}, "sites": [["Fe", "1a", 0, 0, 0], ["Pd", "4i", 0, 0.5, 0.2474], ["Zn", "1d", 0.5, 0.5, 0.5], ["Ga", "1b", 0, 0, 0.5], ["Ga", "1c", 0.5, 0.5, 0]]}}, "notes_on_the_results": {"notes": ["The formation energy is relative to ferromagnetic bcc Fe, fcc Pd (ferromagnetic in r²SCAN, unlike the real metal; the moments lower that metal by about 10 meV per Pd atom), hcp Zn and α-Ga."]}, "run_times": {"relaxation_and_ground_state": ["The learned potential PET-OMat, first guess at the structure, which DFT may not use (8 atoms): 10 s on 4 vCPUs (AMD EPYC).", "r²SCAN single point, 13 runs: from 4 s (8 atoms, 294 k-points, light settings) to 53 s (16 atoms, 128 k-points, spin-polarised, light settings) on 4 vCPUs, summing to 2.9 min.", "r²SCAN single point, 5 runs (spin-polarised): from 10 s (16 atoms, 144 k-points, light settings) to 31 s (16 atoms, 392 k-points) on 16 vCPUs (Intel Xeon), summing to 98 s.", "r²SCAN relaxation, 6 runs (spin-polarised): from 7 s (8 atoms, 360 k-points, 2 steps) to 34 s (16 atoms, 200 k-points, 7 steps) on 16 vCPUs (Intel Xeon), summing to 1.8 min.", "r²SCAN single point with band energies (16 atoms, 384 k-points, bands at 121 k-points, spin-polarised): 30 s on 16 vCPUs (AMD EPYC).", "Together these used 75 vCPU-minutes."]}}